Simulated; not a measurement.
{"formula": "Ge", "space_group": "Fd-3m", "property": "a dopant's or impurity's charge states, levels and formation energy", "of": {"defect": "interstitial Ti"}, "series": ["Guests between the atoms in Ge (Fd-3m)", "Ti between the atoms in different crystals"], "results": {"r²SCAN": {"method": {"name": "r²SCAN supercell at one k-point, searched from several starting structures in PBEsol, corrected for its size, and set against HSE06's band edges, with the energies of the states that are stable or nearly so from a larger supercell of 128 atoms at four k-points", "program": "VASP 6.6.1 for the supercells and the alignment of the band edges, and our DFT code for the host's permittivities, gap in HSE06 and competing phases, with our own scripts for the search, the relaxations and the size correction", "known_error": "As it's run here, against 10 measured levels of interstitials (all in Si or Ge), this method was 0.08 eV off on average, or 7% of the gap (18% at worst), where guessing mid-gap is 27% off. Any that it didn't find in the gap (2) count as at its edge. That passed our mark. For impurities of all sorts it missed our pass mark in Ge, since it lacked over a fifth of the levels and it often mistook the change from one guest to another: 29 levels were 24% of the gap off on average, and mostly too high. The tests of the method as it's run here weren't blind: the calculation, and our rules for which values count, were refined after results on those cases had been seen, though nothing was fitted to them. Formation energies were checked only for 8 interstitial 3d metals in Si, and were 0.43 eV (16%) from measured ones on average, and mostly too low.", "formation_energies": "They are VASP's, all lowered by 0.07 eV, which is our DFT code's difference from it on single points at a charge of +1, each with its own elements. That is because VASP's PAW files here are lighter."}, "values": {"host_band_gap_in_HSE06_eV": 0.76, "stable_charges": [2, 1, 0], "further_charges_may_be_stable": true, "transition_levels": [{"charges": "+2/+1", "above_valence_band_eV": 0.1, "below_conduction_band_eV": 0.66}, {"charges": "+1/0", "above_valence_band_eV": null, "below_conduction_band_eV": null}], "formation_energy_with_fermi_level_at_valence_band_top_eV": {"+3": 3.0, "+2": 2.63, "+1": 2.73, "0": null}, "formation_energy_with_fermi_level_in_mid_gap_eV": 3.11, "growth_for_these_energies": {"favours_the_defect": "most", "chemical_potentials_from_elements_at_0_K_eV": {"Ti": -1.34}, "in_equilibrium_with": ["solid Ti₅Ge₄ from the Materials Project"]}, "unpaired_electrons": {"+2": 2, "+1": 3}}, "bader_charges": {"method": "Bader's partition of r²SCAN's density in our DFT code, on VASP's structures and spins, in units of e. They are usually much smaller than formal charges.", "by_the_cell's_charge": {"+2": {"guest": 1.22, "nearest_neighbours": [{"element": "Ge", "count": 10, "mean_charge": -0.12, "in_the_perfect_crystal": 0.0}]}, "+1": {"guest": 1.1, "nearest_neighbours": [{"element": "Ge", "count": 10, "mean_charge": -0.13, "in_the_perfect_crystal": 0.0}]}}}, "second_code": {"method": "Our DFT code repeated the stable states in r²SCAN as single points on VASP's structures and spins, with its own PAW files and its own energies of the elements. It then searched each for a lower electronic state, with the spin free and the atoms held. The structures, the band edges, any change in a larger supercell and any hydrogen-like estimate are taken from the first calculation, so those aren't checked.", "levels_above_valence_band": {"(+2/+1)": {"VASP_eV": 0.1, "dft_eV": 0.1, "difference_as_percent_of_the_gap": 0.7}}, "formation_energy_from_the_elements_in_mid_gap": {"VASP_eV": 1.84, "dft_eV": 1.77, "difference_as_percent": -3.6}, "search_by_charge": {"+2": "It found no state more than 0.05 eV lower.", "+1": "It found no state more than 0.05 eV lower."}}}, "HSE06": {"method": {"name": "HSE06 supercell at one k-point, with the atoms relaxed from where r²SCAN left them after a search in PBEsol, and corrected for its size, with r²SCAN's changes of energy in a larger supercell of 128 atoms at four k-points", "program": "Our DFT code, after the semilocal runs in VASP 6.6.1, with our own scripts for the search, the relaxations and the size correction", "known_error": "As it's run here, against 9 measured levels of interstitials (all in Si or Ge), this method was 0.13 eV off on average, or 12% of the gap (28% at worst), where guessing mid-gap is 26% off. Any that it didn't find in the gap (2) count as at its edge. That missed our pass mark, since it lacked over a fifth of the levels. It gave no value for 1 more. For impurities of all sorts it missed our pass mark in Ge, since it lacked over a fifth of the levels and it often mistook the change from one guest to another: 30 levels were 24% of the gap off on average, and mostly too high. The tests of the method as it's run here weren't blind: the calculation, and our rules for which values count, were refined after results on those cases had been seen, though nothing was fitted to them."}, "values": {"host_band_gap_eV": 0.76, "stable_charges": [2, 1, 0], "further_charges_may_be_stable": true, "transition_levels": [{"charges": "+2/+1", "above_valence_band_eV": 0.14, "below_conduction_band_eV": 0.62}, {"charges": "+1/0", "above_valence_band_eV": null, "below_conduction_band_eV": null}]}}, "DD-RSH-CAM": {"method": {"name": "DD-RSH-CAM supercell at one k-point, with the atoms relaxed from where r²SCAN left them after a search in PBEsol, and corrected for its size, with r²SCAN's changes of energy in a larger supercell of 128 atoms at four k-points", "program": "Our DFT code, after the semilocal runs in VASP 6.6.1, with our own scripts for the search, the relaxations and the size correction", "known_error": "As it's run here, against 9 measured levels of interstitials (all in Si or Ge), this method was 0.23 eV off on average, or 20% of the gap (54% at worst), and mostly too high, where guessing mid-gap is 26% off. Any that it didn't find in the gap (2) count as at its edge. That missed our pass mark, since it lacked over a fifth of the levels. It gave no value for 1 more. For impurities of all sorts it missed our pass mark in Ge, since it lacked over a fifth of the levels and it often mistook the change from one guest to another: 30 levels were 23% of the gap off on average, and mostly too high. The tests of the method as it's run here weren't blind: the calculation, and our rules for which values count, were refined after results on those cases had been seen, though nothing was fitted to them."}, "values": {"host_band_gap_eV": 0.71, "stable_charges": [2, 1, 0], "further_charges_may_be_stable": true, "transition_levels": [{"charges": "+2/+1", "above_valence_band_eV": 0.14, "below_conduction_band_eV": 0.57}, {"charges": "+1/0", "above_valence_band_eV": null, "below_conduction_band_eV": null}]}}}, "agreement": "The functionals r²SCAN, HSE06 and DD-RSH-CAM agree that this defect can turn positive (a donor level), and that it is stable at a charge of +2, +1 and 0. A level counts here however deep it is, and needn't dope the crystal. Further charges may be stable in each. The one level that can be compared is (+2/+1): r²SCAN, HSE06 and DD-RSH-CAM put it 13%, 18% and 20% of the way up their gaps, and differ by 7% of the gap. Levels that aren't settled in r²SCAN, HSE06 and DD-RSH-CAM are left out of this comparison, and may differ more. These results aren't independent: the hybrids start from r²SCAN's structures and spins, or from each other's, and try no other charge, and r²SCAN takes HSE06's band edges.", "formation_energy_from_the_elements_in_mid_gap": {"about": "The guest comes from its element at 0 K, and any atom that it replaces returns to its own, so no compound limits their chemical potentials. The Fermi level is in the middle of HSE06's gap, and each method has its own lowest charge there. The elements have r²SCAN's structures and magnetic orders in each method, but for weak moments and moves worth under 0.05 eV, and any change that r²SCAN found in a larger supercell is added in each. Unless it's noted otherwise, the r²SCAN and rev-vdW-DF2 values are VASP's, shifted by our DFT code's difference from it on single points in r²SCAN. The HSE06 value comes from the same code and supercells as its levels, with no dispersion forces. The rev-vdW-DF2 value comes from single points in VASP on r²SCAN's structures and spins, at each charge within 0.5 eV of the lowest in r²SCAN. HSE06's and rev-vdW-DF2's formation energies haven't been checked against measurements.", "r²SCAN": {"program": "VASP, shifted towards our DFT code", "charge": 1, "energy_eV": 1.77}, "HSE06": {"no_value": "It isn't settled in this method."}, "rev-vdW-DF2": {"program": "VASP, shifted towards our DFT code", "charge": 1, "energy_eV": 1.92}, "agreement": {"on_the_sign": "they agree", "spread_eV": 0.15, "spread_as_percent_of_the_mean_size": 8}}, "explaining_quantities": {"about": "These are for the first supercell, and the charges that came out stable, except those whose energy is only an estimate. Each functional relaxes from the last one's structure, and stops once it's predicted to gain under 8 meV more (16 in r²SCAN, after its first step), so distances may be a few hundredths of an Å off its own minimum, or still the last one's. One k-point can split bonds that should be equal, by as much as 6% for a soft centre in a narrow gap, and so a splitting of that size doesn't show a real distortion. A guest's move off its site may be false too. Orbitals are Kohn–Sham ones at the supercell's one k-point, which misses the band edges, and count from that functional's own valence-band top with no correction for the cell's charge, so they aren't transition levels. The nearest atoms needn't all be bonded.", "host_band_edges_on_r²SCAN's_structure_with_the_mean_potentials_aligned": {"r²SCAN": {"valence_band_top_eV": 0.0, "conduction_band_bottom_eV": 0.39}, "HSE06": {"valence_band_top_eV": -0.14, "conduction_band_bottom_eV": 0.62}}, "host_static_permittivity_in_r²SCAN_principal_values": [17.6, 17.6, 17.6], "r²SCAN": {"moments_and_shares": "within VASP's atomic spheres", "by_charge": {"+2": {"nearest_atoms_Å": {"Ge": [2.56, 2.56, 2.58, 2.58, 2.82, 2.9, 2.9, 2.9, 2.91, 2.98]}, "largest_move_of_a_host_atom_Å": 0.16, "the_cell's_moment_μB": 2, "moment_on_the_guest_μB": 1.3, "highest_filled_orbital": {"eV": -0.12, "percent_on_the_guest": 53}, "lowest_empty_orbital": {"eV": 0.41, "percent_on_the_guest": 52}}, "+1": {"nearest_atoms_Å": {"Ge": [2.56, 2.56, 2.57, 2.57, 2.88, 2.88, 2.89, 2.89, 2.89, 2.92]}, "largest_move_of_a_host_atom_Å": 0.11, "the_cell's_moment_μB": 3, "moment_on_the_guest_μB": 1.61, "highest_filled_orbital": {"eV": 0.24, "percent_on_the_guest": 49}, "lowest_empty_orbital": {"eV": 0.92, "percent_on_the_guest": 14}}}}, "HSE06": {"moments_and_shares": "Hirshfeld's and Voronoi's, in our DFT code", "by_charge": {"+2": {"nearest_atoms_Å": {"Ge": [2.57, 2.58, 2.59, 2.59, 2.81, 2.89, 2.89, 2.89, 2.9, 2.96]}, "largest_move_of_a_host_atom_Å": 0.16, "the_cell's_moment_μB": 2, "moment_on_the_guest_μB": 1.38, "highest_filled_orbital": {"eV": -0.36, "percent_on_the_guest": 34}, "lowest_empty_orbital": {"eV": 0.9, "percent_on_the_guest": 34}}, "+1": {"nearest_atoms_Å": {"Ge": [2.56, 2.57, 2.58, 2.58, 2.88, 2.88, 2.88, 2.88, 2.88, 2.91]}, "largest_move_of_a_host_atom_Å": 0.12, "the_cell's_moment_μB": 3, "moment_on_the_guest_μB": 1.72, "highest_filled_orbital": {"eV": 0.15, "percent_on_the_guest": 34}, "lowest_empty_orbital": {"eV": 1.3, "percent_on_the_guest": 7}}}}, "DD-RSH-CAM": {"moments_and_shares": "Hirshfeld's and Voronoi's, in our DFT code", "by_charge": {"+2": {"nearest_atoms_Å": {"Ge": [2.58, 2.59, 2.6, 2.6, 2.81, 2.89, 2.89, 2.89, 2.89, 2.95]}, "largest_move_of_a_host_atom_Å": 0.17, "the_cell's_moment_μB": 2, "moment_on_the_guest_μB": 1.42, "highest_filled_orbital": {"eV": -0.38, "percent_on_the_guest": 2}, "lowest_empty_orbital": {"eV": 0.9, "percent_on_the_guest": 28}}, "+1": {"nearest_atoms_Å": {"Ge": [2.57, 2.57, 2.58, 2.58, 2.87, 2.87, 2.88, 2.88, 2.88, 2.91]}, "largest_move_of_a_host_atom_Å": 0.12, "the_cell's_moment_μB": 3, "moment_on_the_guest_μB": 1.73, "highest_filled_orbital": {"eV": 0.09, "percent_on_the_guest": 31}, "lowest_empty_orbital": {"eV": 1.17, "percent_on_the_guest": 7}}}}}, "structure": {"host": {"relaxed_in": "r²SCAN", "relaxed_by": "our DFT code", "origin_choice": 2, "cell": {"a": 5.676}, "sites": [["Ge", "8a", 0.125, 0.125, 0.125]], "starting_structure": "a measured one from the Crystallography Open Database"}, "defect_in_r²SCAN": {"supercell_vectors_Å": [[8.515, -8.515, 0.0], [8.515, 0.0, 8.515], [0.0, -8.515, 8.515]], "the_16_nearest_atoms_from_the_guest_by_charge_Å": {"+2": [["Ge", -1.45, -1.45, -1.53], ["Ge", 1.46, 1.45, -1.53], ["Ge", 1.52, -1.52, 1.42], ["Ge", -1.52, 1.53, 1.42], ["Ge", 0.0, 0.0, 2.82], ["Ge", -0.02, 2.9, -0.04], ["Ge", -2.9, 0.02, -0.04], ["Ge", 0.03, -2.9, -0.04], ["Ge", 2.91, -0.03, -0.04], ["Ge", 0.0, 0.0, -2.98], ["Ge", -1.43, -1.43, 4.21], ["Ge", 1.44, 1.43, 4.21], ["Ge", 1.44, 4.26, 1.39], ["Ge", -1.43, -4.27, 1.39], ["Ge", -4.26, -1.44, 1.39], ["Ge", 4.27, 1.43, 1.39]], "+1": [["Ge", 1.48, 1.47, -1.48], ["Ge", -1.48, -1.47, -1.48], ["Ge", 1.48, -1.47, 1.5], ["Ge", -1.48, 1.48, 1.5], ["Ge", 0.01, -2.88, 0.0], ["Ge", 0.0, 2.88, 0.0], ["Ge", 2.89, 0.0, 0.0], ["Ge", -2.89, 0.01, 0.0], ["Ge", 0.0, 0.0, -2.89], ["Ge", 0.0, 0.0, 2.92], ["Ge", 1.43, -4.26, -1.41], ["Ge", 1.43, -1.43, -4.26], ["Ge", -1.43, 4.26, -1.41], ["Ge", -1.43, 1.43, -4.26], ["Ge", 4.26, -1.43, -1.42], ["Ge", -1.43, -4.26, 1.44]]}}}, "notes": {"on all the methods": ["Charges from +4 to −4 were calculated, in a supercell of 54 atoms whose images lie 12.0 Å apart. There, at one mean-value k-point, away from Γ, VASP relaxed 55 defect structures with PBEsol, and then, with r²SCAN, the best at each charge that the defect held. A relaxation stops, often at its first step in the second functional, once it is predicted to gain under 4 meV more in the first or 8 meV in the second (16 after its first step), and that gain is counted. One that runs out of steps may have up to 50 meV left. The size correction (after Kumagai and Oba) uses a static permittivity of 17.6. Across a direct gap of only 0.35 eV that permittivity may be too large, and so the correction too small. Of the structures in PBEsol, 28 began from random places, at charges of +3, +2, +1, 0 and −1. Where PBEsol left other forms near the best there, the lowest few were relaxed in r²SCAN too. Last, three in PBEsol began from the best structure of a nearby charge. That stage found no clearly lower state that is counted.", "Only its likeliest places and some random ones were calculated, so a lower one may have been missed.", "A guest that takes a host atom's site, and leaves that atom between the others, can count as this defect too, but the search often misses such forms. The values aren't compared with those of the two as separate defects, which may cost less.", "Only the nearest neighbours are listed, so longer bonds may be left out.", "Every value leaves out spin–orbit coupling, which in r²SCAN narrows the host's gap by 0.09 eV (26%).", "The host was relaxed with its symmetry kept. On a coarser k-mesh that both codes took, VASP's gap with the supercell's PAW files differs from our DFT code's in HSE06 by −0.033 eV (−4.3%), and in DD-RSH-CAM by −0.028 eV (−4.0%).", "DD-RSH-CAM's share of exact exchange comes from the electronic permittivity in r²SCAN, and wasn't made self-consistent. Fitted to the screening in the random-phase approximation on r²SCAN's bands, its inverse range is 1.20 Å⁻¹.", "On r²SCAN's lattice Ge's conduction-band bottom lies at Γ in r²SCAN, and in HSE06 the valleys at Γ and L are level to within 0.01 eV. A shallow donor's estimate takes the mass at Γ, which is much lighter, so it is too shallow.", "The search can still miss a lower structure. In 91 settled defects of a random sample, twelve further random starting structures at each charge that they held lowered the least energy at some Fermi level by over 0.1 eV in 11, in r²SCAN's first supercell. The median of those falls was 0.4 eV (17% of the gap), and the largest 1.9 eV. Counting unstable charges too, 27 of 424 states fell by over 0.1 eV. This record's values include no such further random structures.", "To scale any error here, 0.1 eV is 13% of this crystal's gap in HSE06. The tests and other runs of ours that the methods' notes cite mostly used earlier builds of the programs."], "on r²SCAN": ["Aligned by the mean electrostatic potential, HSE06's valence-band top lies 0.14 eV below r²SCAN's, and its conduction-band bottom 0.23 eV above r²SCAN's, whose gap is 0.39 eV with the supercell's settings. Unless it is said below, a deep level stays put while those edges move, so its depth changes by that edge's shift.", "With r²SCAN, VASP also relaxed the states that are stable or nearly so in a larger supercell, of 128 atoms whose images lie 16.1 Å apart, and corrected them likewise. That changed their energies by +0.08 eV at +2 and −0.01 eV at +1. In that cell they and the perfect crystal were last relaxed with four k-points in place of one, which by itself changed their energies by up to 0.06 eV. One more state was run in that cell, but at a charge of 0 in a form that isn't r²SCAN's stable one, a carrier that was held in the first cell didn't stay localised there by our test, which can be too strict, so its energy is less sure. The results include those changes, while the structures are the first cell's. Any other charge takes the change of the nearest one that was repeated. Counting from the valence-band top, the first cell alone gave (+2/+1) at 0.19 eV; (+1/0) not settled.", "The level (+1/0) isn't given: a further electron may well be held like the one before it, but this method can't show how deeply. It isn't known whether the defect can turn negative.", "At a charge of +2, with two unpaired electrons and 82% of the atoms' spin on one Ti, it has 10 Ge at 2.56 to 2.98 Å. At a charge of +1, with three unpaired electrons and 76% of the atoms' spin on one Ti, it has 10 Ge at 2.56 to 2.92 Å.", "From its element at 0 K, whatever else that would form, it costs 1.34 eV less.", "Where Ti has a partly filled d or f shell, its levels are less sure, since r²SCAN misplaces such a shell. That near the valence-band top, and at so high a charge, (+2/+1) may not lie in the gap at all, given the error of the correction for the cell's size.", "These further numbers aren't settled. By r²SCAN's own states, at +4, +3, +2, +1, 0, −1, −2, −3 and −4, (+1/0) lies 0.14 eV inside the conduction band.", "These numbers aren't settled, and are only for information. With the Fermi level at the valence-band top, the formation energy came out at 3.49 eV or less at a charge of 0 and 6.76 eV at −2. A bound isn't a run's energy, but that of the next charge with a weakly bound carrier added.", "With the Fermi level at the valence-band top, the formation energy is 3.90 eV at a charge of +4, 4.74 eV at −1, 8.13 eV at −3 and 9.28 eV at −4. By these runs those charges are never stable, and in a larger cell the defect may not keep them.", "At a charge of +3, where it isn't stable, the last carriers may be the band's own, which only so small a cell holds near the defect. The level (+2/+1) lies inside r²SCAN's own valence band, and would leave the gap if it moved with that edge to HSE06's.", "The chemical potentials rest on energies at 0 K in r²SCAN, by our DFT code, of the elements, the host and any competing phases, each relaxed within its symmetry and searched for lower magnetic states in small cells. Those phases were picked from lists of known and predicted crystals by earlier calculations and learned potentials' estimates, so one may have been missed. Unmeasured cells that seem to be only the host with a little of the guest weren't counted."], "on HSE06": ["Our DFT code then relaxed the perfect cell and twelve of the defect's structures in HSE06, on the same lattice. The perfect cell's atoms hardly moved. The valence-band top is the perfect cell's highest level, moved by HSE06's step from its k-point to the true top, and the gap of 0.8 eV is HSE06's by our DFT code.", "At each structure's end our DFT code searched for a lower electronic state, with the net spin free. The atoms were held in that search, so it can miss a state that is lower only once they have moved. At a charge of +4 it found a state 0.13 eV lower, with a net moment of 2.0 μB, which isn't counted, since a carrier is in a band or a wide orbital there, which gains too much by exchange with itself in so small a cell. At a charge of −2 the state that counts is that search's, with opposed moments and no net spin, and lies 0.19 eV below the state with no net spin from which the search began, which is part of its gain on relaxing.", "With r²SCAN, VASP also relaxed the states that are stable or nearly so in a larger supercell, of 128 atoms whose images lie 16.1 Å apart, and corrected them likewise. That changed their energies by +0.08 eV at +2 and −0.01 eV at +1. In that cell they and the perfect crystal were last relaxed with four k-points in place of one, which by itself changed their energies by up to 0.06 eV. One more state was run in that cell, but at a charge of 0 in a form that isn't r²SCAN's stable one, a carrier that was held in the first cell didn't stay localised there by our test, which can be too strict, so its energy is less sure. HSE06 wasn't run in that cell, and its energies at those charges are given the same changes. Any other charge takes the change of the nearest one that was repeated.", "As the Fermi level rises through the gap, the defect's charge goes from +2 to +1, then 0. (+2/+1) lies 0.14 eV above the valence-band top and 0.62 eV below the conduction-band bottom. (+1/0) isn't settled: at a charge of 0, a further electron may well be held like the one before it, but this method can't show by how much. It isn't known whether the defect can turn negative.", "Counting from the valence-band top, the study from r²SCAN's energies, in the same gap, has (+2/+1) at 0.10 eV; (+1/0) not settled.", "At a charge of +2, with two unpaired electrons and 69% of the atoms' spin on one Ti, it has 10 Ge at 2.57 to 2.96 Å. At a charge of +1, with three unpaired electrons and 57% of the atoms' spin on one Ti, it has 10 Ge at 2.56 to 2.91 Å.", "The defect's own relaxation in HSE06 gained 0.00 eV at +4, 0.01 eV at +3, 0.01 eV at +2, 0.00 eV at +1, 0.01 eV at 0, 0.01 eV at −1, 0.21 eV at −2, 0.04 eV at −3 and 0.02 eV at −4.", "Where Ti has a partly filled d or f shell, its levels are less sure, since its starting structures and spins come from semilocal functionals, and a hybrid too can misplace such a shell. That near the valence-band top, and at so high a charge, (+2/+1) may not lie in the gap at all, given the error of the correction for the cell's size.", "These further numbers aren't settled. By HSE06's own states, at +4, +3, +2, +1, 0, −1, −2, −3 and −4, (+1/0) lies 0.28 eV inside the conduction band."], "on DD-RSH-CAM": ["Our DFT code then relaxed the perfect cell and twelve of the defect's structures in DD-RSH-CAM, on the same lattice. The perfect cell's atoms hardly moved. The valence-band top is the perfect cell's highest level, moved by DD-RSH-CAM's step from its k-point to the true top, and the gap of 0.7 eV is DD-RSH-CAM's by our DFT code. DD-RSH-CAM's share of exact exchange falls from 100% at short range to 6% at long range, which is the inverse of the crystal's electronic permittivity, and is half way between at 0.4 Å.", "At each structure's end our DFT code searched for a lower electronic state, with the net spin free. The atoms were held in that search, so it can miss a state that is lower only once they have moved. At a charge of +4 it found a state 0.33 eV lower, with a net moment of 2.0 μB, which isn't counted, since a carrier is in a band or a wide orbital there, which gains too much by exchange with itself in so small a cell. At a charge of −2 it found a state 0.09 eV lower, with a net moment of 0.0 μB, which isn't counted, since a carrier is in a band or a wide orbital there, which gains too much by exchange with itself in so small a cell.", "With r²SCAN, VASP also relaxed the states that are stable or nearly so in a larger supercell, of 128 atoms whose images lie 16.1 Å apart, and corrected them likewise. That changed their energies by +0.08 eV at +2 and −0.01 eV at +1. In that cell they and the perfect crystal were last relaxed with four k-points in place of one, which by itself changed their energies by up to 0.06 eV. One more state was run in that cell, but at a charge of 0 in a form that isn't r²SCAN's stable one, a carrier that was held in the first cell didn't stay localised there by our test, which can be too strict, so its energy is less sure. DD-RSH-CAM wasn't run in that cell, and its energies at those charges are given the same changes. Any other charge takes the change of the nearest one that was repeated.", "As the Fermi level rises through the gap, the defect's charge goes from +2 to +1, then 0. (+2/+1) lies 0.14 eV above the valence-band top and 0.57 eV below the conduction-band bottom. (+1/0) isn't settled: at a charge of 0, a further electron may well be held like the one before it, but this method can't show by how much. It isn't known whether the defect can turn negative.", "Counting from the valence-band top, the study from r²SCAN's energies, in HSE06's gap of 0.8 eV, has (+2/+1) at 0.10 eV; (+1/0) not settled. That puts (+2/+1) 0.66 eV below HSE06's conduction-band bottom.", "At a charge of +2, with two unpaired electrons and 71% of the atoms' spin on one Ti, it has 10 Ge at 2.58 to 2.95 Å. At a charge of +1, with three unpaired electrons and 58% of the atoms' spin on one Ti, it has 10 Ge at 2.57 to 2.91 Å.", "The defect's own relaxation in DD-RSH-CAM gained 0.00 eV at +4, 0.01 eV at +3, 0.01 eV at +2, 0.01 eV at +1, 0.03 eV at 0, 0.07 eV at −1, 0.04 eV at −2, 0.07 eV at −3 and 0.04 eV at −4.", "Where Ti has a partly filled d or f shell, its levels are less sure, since its starting structures and spins come from semilocal functionals, and a hybrid too can misplace such a shell. That near the valence-band top, and at so high a charge, (+2/+1) may not lie in the gap at all, given the error of the correction for the cell's size.", "These further numbers aren't settled. By DD-RSH-CAM's own states, at +4, +3, +2, +1, 0, −1, −2, −3 and −4, (+1/0) lies 0.22 eV inside the conduction band. The energy of so spread an electron depends on the cell. At its one k-point, the perfect crystal's lowest empty level lies 0.60 eV above the conduction-band bottom, and the electron gains up to 0.10 eV by exchange with itself."]}, "run_times": ["HSE06 single point, with a search for lower states, in our DFT code (54 atoms): 157 s on 8 vCPUs (AMD EPYC).", "HSE06 relaxation, with a search for lower states, in our DFT code, 12 runs (54 to 55 atoms): 9 to 33 s each on one H200.", "HSE06 band edges of the host in our DFT code (2 atoms): 3 s on 16 vCPUs (AMD EPYC).", "HSE06 relaxation, with a search for lower states, in our DFT code (55 atoms): 26 s on one H100.", "DD-RSH-CAM single point, with a search for lower states, in our DFT code (54 atoms): 198 s on 8 vCPUs (AMD EPYC).", "DD-RSH-CAM relaxation, with a search for lower states, in our DFT code, 8 runs (54 to 55 atoms): 18 to 58 s each on one H200.", "DD-RSH-CAM band edges of the host in our DFT code (2 atoms): 4 s on 16 vCPUs (AMD EPYC).", "DD-RSH-CAM relaxation, with a search for lower states, in our DFT code, 5 runs (55 atoms): 31 to 45 s each on one H100.", "HSE06 single point of a reference in our DFT code (2 atoms): 21 s on 8 vCPUs (AMD EPYC).", "r²SCAN single point, with a search for lower states, in our DFT code, 3 runs (54 to 55 atoms): 27 to 111 s each on 8 vCPUs (AMD EPYC, Intel Xeon).", "r²SCAN single point of a reference in our DFT code (2 atoms): 5 s on 8 vCPUs (AMD EPYC)."]}